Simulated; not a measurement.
{"property": "adsorption energy", "adsorbate": "Ti(OiPr)4", "adsorbate_name": "tetraisopropoxotitanium", "adsorbate_formula": "C12H28O4Ti", "surface": "bare Ru(0001)", "series": ["Adsorption of compounds of Ti on bare Ru(0001), changing the ligands", "Adsorption of Ti(OiPr)4 on the close-packed faces of bare metals, changing the metal", "Adsorption of Ti(OiPr)4 on the metals, nitrides and oxides that meet in selective deposition, changing the surface", "Adsorption of Ti(OiPr)4 on Ru(0001), changing how the surface is ended"], "definition": "The energy of the slab with one adsorbate, less those of the relaxed clean slab and the free adsorbate, so that a negative one means binding. It has no zero-point, thermal or spin–orbit term.", "method": "Plane-wave PAW DFT, with a dipole correction and Gaussian smearing of 0.2 eV, extrapolated to none. r²SCAN+rVV10 relaxed the slabs at a cutoff of 570 eV with a shifted 2×2 mesh, and their energies are single points with a shifted 3×3 mesh. rev-vdW-DF2 and vdW-DF2 each relaxed the lowest structure and its references again, with no search of its own (so a looser form may be lower in it) and with the slab scaled to its own lattice, at 510 eV (570 for vdW-DF2). The free adsorbate is in a box, at Γ with 0.01 eV of smearing, relaxed from a conformer that the learned potential OrbMol chose. The DFT code's cutoffs are the middle of a smooth edge, and its single points have its search for lower electronic states. The slab's runs have no spin, and that with the adsorbate was tested for a magnetic state.", "slab": "The slab was cut from the bulk crystal, with 4 atomic layers. The lowest 2 are held at the bulk's places. Its pattern was then repeated in a wider cell. Its cell has 100 Ru, and one adsorbate on one side, which is 0.63 per nm².", "search": "The learned potential PET-MAD with D3 and another learned potential proposed poses from 240 starts and 48 further moves. DFT took a few steps in 10 trials, and went on to relax 4. The search was for the whole molecule, and didn't look for its reactions, whose products may lie much lower. Starts were put in contact, so a barrier may lie between the gas and a structure here.", "known_errors": "Against 16 measured energies of NH₃ and small organic molecules on Cu, Ag, Au and Pt, r²SCAN+rVV10 failed our check. It missed them by 0.22 eV on average (31% of their mean), always binding too strongly, and changes between like cases by 0.22 eV (42%). The other methods' errors in the energies were 11% in rev-vdW-DF2, 34% in vdW-DF2 and 55% in RPBE (4 cases). None of those adsorbates had Ti. Against the RPA on its own structures, on Cu, Ru, Mo and TiN, r²SCAN+rVV10 bound molecules more strongly by 0.42 eV on average (44%, in 38 cases), and atoms and radicals by 0.45 eV (12%, in 17). rev-vdW-DF2 did so by 21% and 13%. In 70 random cases, two searches that were at least as thorough as this one differed by over 0.05 eV in five (by up to 1.2 eV, or about 50%), and in a sixth only one of them found a minimum with the molecule whole. So a lower structure is missed in a few per cent or more. In 25 cases, 1.3 to 2 times the area moved the energy by 0.02 eV on average (1%), and 0.19 at most. On ten metallic faces two more held layers moved CO's and O's energies by 0.06 eV on average (2%), and by 0.13 at most.", "adsorption_energy_eV": {"r²SCAN+rVV10": -3.31, "rev-vdW-DF2": -2.7, "vdW-DF2": -1.73}, "agreement": "The 3 functionals agree on the sign. They span 1.58 eV, or 48% of r²SCAN+rVV10's value.", "log10_of_the_desorption_rate_per_s": {"about": "Only an estimate, which takes the binding energy for the barrier. Its prefactor of 1e16 per second is assumed, and could be off by two or three powers of ten. Each 0.1 eV of error in the energy is about another, and r²SCAN+rVV10 mostly binds too strongly, so the true rate is probably higher, and may lie outside the range. A reaction may come first.", "150 °C": {"r²SCAN+rVV10": -23, "range_over_the_functionals": [-23, -5]}, "300 °C": {"r²SCAN+rVV10": -13, "range_over_the_functionals": [-13, 1]}}, "in_r²SCAN+rVV10": {"geometry": {"about": "A bond here is a distance within 0.4 Å of the sum of two covalent radii, or 0.3 Å with H.", "binding": "3 of its O are each bonded to 1 Ru of the surface; 1 of its H is bonded to 1 Ru of the surface.", "bonds_to_the_surface": {"adsorbate O (which had bonds to 1 C and 1 Ti) to surface Ru": {"ang": [2.14, 2.14, 2.14], "bond_index_ICOBI": [0.27, 0.27, 0.27]}, "adsorbate H (which had bonds to 1 C) to surface Ru": {"ang": [2.05], "bond_index_ICOBI": [0.06]}}, "height_of_its_lowest_O_over_the_outermost_Ru_ang": 2.19, "its_most_changed_bonds_free_and_adsorbed_ang": {"Ti–O": [[1.796, 1.883], [1.801, 1.885], [1.814, 1.881], [1.806, 1.812]], "C–H": [[1.099, 1.124], [1.099, 1.122], [1.099, 1.121], [1.09, 1.097]], "C–O": [[1.41, 1.434], [1.412, 1.431], [1.413, 1.432], [1.413, 1.413]]}, "largest_move_in_the_slab_but_for_H_ang": {"Ru": 0.11}, "shortest_distance_to_its_periodic_images_ang": 5.19}, "parts_of_the_energy_eV": {"straining_the_slab": 0.26, "straining_the_adsorbate": 0.75, "between_its_periodic_images_without_the_slab": -0.01, "joining_the_two_in_those_shapes": -4.31}, "rVV10's_term_within_the_whole_eV": -1.46, "bader_charges_e": {"net_on_the_adsorbate's_atoms": -0.14, "at_its_closest_bonds_before_and_after": {"adsorbate O (which had bonds to 1 C and 1 Ti)": [-1.17, -1.16], "adsorbate H (which had bonds to 1 C)": [-0.01, -0.05], "surface Ru": [-0.06, 0.07]}}, "dipole_of_the_free_adsorbate_debye": 1.78, "work_function_clean_and_covered_eV": [5.15, 3.45], "d_band_centre_of_the_clean_site_from_the_fermi_level_eV": {"Ru": -1.58}, "other_relaxed_structures": [{"binding": "Its Ti is bonded to 1 Ru of the surface; 3 of its O are each bonded to 1 Ru of the surface; 1 of its H is bonded to 1 Ru of the surface.", "closest_bonds": ["adsorbate Ti (which had bonds to 4 O) to surface Ru, 2.44 Å", "adsorbate O (which had bonds to 1 C and 1 Ti) to surface Ru, 2.08 Å"], "energy_from_the_same_zero_eV": -3.15}], "structure": {"about": "In Å, from the slab's nearest atom, with z along the outward normal.", "cell_ang": [[13.485, 0.0, 0.0], [-6.743, 11.678, 0.0], [0.0, 0.0, 30.0]], "adsorbate": ["Ti -2.67 3.14 2.52", "C -5.71 1.10 3.72", "C -5.64 2.35 2.87", "C -5.91 3.66 3.56", "O -4.37 2.38 2.20", "H -5.59 0.22 3.09", "H -4.92 1.11 4.47", "H -6.68 1.04 4.22", "H -6.41 2.23 2.06", "H -5.17 3.86 4.34", "H -5.88 4.48 2.83", "H -6.91 3.65 4.00", "C 0.75 1.51 3.54", "C -0.47 0.97 2.84", "C -1.41 0.15 3.70", "O -1.18 2.04 2.21", "H 1.38 2.05 2.82", "H 0.47 2.20 4.33", "H 1.34 0.70 3.96", "H -0.11 0.29 2.03", "H -2.25 -0.21 3.09", "H -0.88 -0.72 4.09", "H -1.80 0.74 4.52", "C -1.23 3.19 6.28", "C -2.62 3.43 5.72", "C -3.64 2.59 6.46", "O -2.66 3.16 4.33", "H -1.19 3.50 7.32", "H -0.97 2.13 6.22", "H -0.47 3.75 5.73", "H -2.87 4.50 5.85", "H -3.42 1.53 6.33", "H -4.66 2.78 6.11", "H -3.61 2.82 7.53", "C -0.88 5.96 3.71", "C -2.10 6.20 2.86", "C -3.28 6.82 3.58", "O -2.53 4.99 2.21", "H -0.47 6.92 4.03", "H -0.11 5.44 3.13", "H -1.13 5.37 4.59", "H -1.80 6.91 2.05", "H -2.99 7.78 4.02", "H -4.10 6.99 2.88", "H -3.63 6.15 4.37"], "nearest_atoms_of_the_slab": ["Ru 0.00 0.00 0.00", "Ru -6.78 2.37 0.00", "Ru -1.34 7.06 0.00", "Ru -4.12 2.34 0.08", "Ru -1.30 2.32 0.09", "Ru -2.70 4.77 0.09", "Ru 1.38 2.38 0.00", "Ru -5.45 4.74 0.00", "Ru -4.09 7.06 0.00", "Ru -5.41 -0.01 0.00", "Ru -2.72 -0.03 0.00", "Ru 0.04 4.72 0.00", "Ru -2.71 9.38 0.01", "Ru -8.11 0.02 0.01", "Ru 2.70 0.02 0.01", "Ru -1.37 -2.32 0.01", "Ru 1.34 -2.31 0.02", "Ru -8.11 4.71 0.01", "Ru -0.01 9.38 0.02", "Ru -9.46 2.36 0.02", "Ru 1.34 7.03 0.01"]}}, "as_the_other_functionals_relaxed_it": {"rev-vdW-DF2": {"lattice_longer_by_percent": 0.5, "bond_from_its_O_to_Ru_ang": 2.15}, "vdW-DF2": {"lattice_longer_by_percent": 3.6, "binding": "3 of its O are each bonded to 1 Ru of the surface.", "bond_from_its_O_to_Ru_ang": 2.31}}, "orbital_levels_from_the_vacuum_eV": {"about": "An empty level within 1.2 eV of the vacuum is left out.", "r²SCAN+rVV10": {"free_adsorbate": {"highest_filled": -6.15, "lowest_empty": -1.46}}}, "runs_below": "They are those on the slab with its adsorbate, and any that ran out of memory. The references' had like inputs, and are left out with their warnings. The first steps were stopped after six on purpose, which the DFT code can call a failure.", "run_times": ["relaxations with a learned potential, and not DFT (145 atoms): 32 s on one shared H100.", "search for poses with the learned potential PET-MAD-S 1.6.0 and D3 (145 atoms): 3,386 s on 16 vCPUs (AMD EPYC).", "run in the DFT code that needed more memory, 9 runs: 77 to 277 s each on 8 vCPUs (AMD EPYC).", "r²SCAN+rVV10 first steps from several poses in the DFT code, 3 runs (145 atoms): 1,193 to 2,381 s each on 16 vCPUs (AMD EPYC).", "r²SCAN+rVV10 relaxation, 4 runs (145 atoms): 144 to 1,417 s each on 16 vCPUs (AMD EPYC).", "r²SCAN+rVV10 single point (145 atoms): 3,695 s on 32 vCPUs (Intel Xeon).", "r²SCAN+rVV10 single point, 3 runs (145 atoms): 796 to 954 s each on 16 vCPUs (AMD EPYC).", "rev-vdW-DF2 relaxation (145 atoms): 1,171 s on 8 vCPUs (AMD EPYC).", "rev-vdW-DF2 single point (145 atoms): 222 s on 16 vCPUs (AMD EPYC).", "vdW-DF2 relaxation (145 atoms): 852 s on 16 vCPUs (AMD EPYC).", "vdW-DF2 single point (145 atoms): 178 s on 32 vCPUs (AMD EPYC)."]}